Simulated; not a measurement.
{"formula": "Mg2ScTaO6", "space_group": "R3", "property": "lattice thermal conductivity", "of": {"temperature_K": 300}, "method": {"name": "the phonons' Boltzmann equation with three-phonon, four-phonon and isotope scattering, and wave-like tunnelling between branches, on forces from r²SCAN", "program": "The DFT code, phono3py 4.13 and FourPhonon 1.3, with our own scripts for the force constants", "known_error": "In our test of r²SCAN near 300 K on 44 crystals that are bonded in three dimensions, it lay typically 13% above single crystals' measured values and 50% above polycrystals', and one in ten was off by a factor of 2."}, "notes": ["The crystal is taken as perfectly ordered, and any mixing of its elements on one kind of site, as in a solid solution, would usually lower the conductivity, and greatly if their masses differ widely.", "The conductivity is a mean over directions, for the perfect lattice as it is at 0 K, whether or not that survives to this temperature.", "The force constants were fitted to the forces in 142 randomly displaced supercells, with Born charges found by perturbation theory with r²SCAN.", "The strongest bonds set the cubic forces' share, which says little of a loosely held atom.", "The carriers' medians are weighted by the heat that each mode carries, and that of the free path needn't be the product of the other two. These medians follow whichever modes still carry the heat, so more scattering can raise them.", "Branches are counted from the lowest at each wavevector.", "The phonons' mesh has 1,089 wavevectors, and a listed mode's share of the heat is that of all its equivalent wavevectors together. The modes nearest Γ also stand for the longer waves that the mesh misses, so their shares, and those of the lowest frequencies, depend on the mesh.", "Tunnelling between branches is in the conductivity, and is left out of the shares of the heat and of the medians.", "An element's sites are numbered in the order in which the structure lists them.", "Wavevectors q are in the reciprocal axes of the conventional cell.", "The values leave out spin–orbit coupling.", "The remaining notes are on the crystal's structure and ground state.", "In a wide-gap oxide of Ti, V, Nb, Ta, Mo or W, the gap in r²SCAN is typically 0 to 15% below the measured edge of absorption, by our tests.", "With spin–orbit coupling a gap in r²SCAN is usually too narrow, so it needn't be nearer the real one than the gap without."], "values": {"conductivity_W_per_m_K": 8.3, "conductivity_by_axis_W_per_m_K": {"a": 8.3, "b": 8.3, "c": 8.4}, "isotopically_pure_conductivity_W_per_m_K": 8.4, "conductivity_in_100_nm_grains_W_per_m_K": 4.8, "conductivity_by_axis_within_one_100_nm_grain_W_per_m_K": {"a": 4.8, "b": 4.8, "c": 4.7}, "frequency_below_which_heat_is_carried_in_100_nm_grains_cm-1": {"50%": 91, "90%": 279}, "percent_of_heat_by_the_lowest_three_branches_in_100_nm_grains": 82, "lattice_thermal_diffusivity_mm2_per_s": 3.0, "isochoric_heat_capacity_MJ_per_m3_K": 2.82, "heat_carriers": {"median_free_path_nm": 71, "median_speed_km_per_s": 3.8, "median_lifetime_ps": 13, "percent_of_heat_capacity_that_carries_half_the_heat": 0.46}, "frequency_below_which_heat_is_carried_cm-1": {"50%": 70, "90%": 169}, "percent_of_heat_by_frequency_cm-1": {"0 to 50": 34, "50 to 100": 41, "100 to 150": 15, "150 to 200": 2, "200 to 250": 2, "250 to 300": 1, "over 300": 5}, "percent_of_heat_by_branch": {"1": 26, "2": 35, "3": 29, "4": 1, "5": 1, "6": 2, "7 to 30": 6}, "modes_that_carry_the_most_heat": [{"branch": 3, "at": "q = (1/11, 0, 0)", "equivalent_wavevectors": 6, "frequency_cm-1": 50, "speed_km_per_s": 7.1, "lifetime_ps": 42, "percent_of_heat": 8.9}, {"branch": 1, "at": "q = (1/11, 0, 0)", "equivalent_wavevectors": 6, "frequency_cm-1": 26, "speed_km_per_s": 3.9, "lifetime_ps": 71, "percent_of_heat": 4.4}, {"branch": 2, "at": "q = (1/11, 0, 0)", "equivalent_wavevectors": 6, "frequency_cm-1": 29, "speed_km_per_s": 4.2, "lifetime_ps": 58, "percent_of_heat": 4.2}, {"branch": 3, "at": "q = (0, 0, 1/3)", "equivalent_wavevectors": 2, "frequency_cm-1": 55, "speed_km_per_s": 6.7, "lifetime_ps": 50, "percent_of_heat": 4.2}, {"branch": 2, "at": "q = (1/11, 0, 1/3)", "equivalent_wavevectors": 6, "frequency_cm-1": 43, "speed_km_per_s": 4.0, "lifetime_ps": 58, "percent_of_heat": 3.9}, {"branch": 1, "at": "q = (0, 1/11, 1/3)", "equivalent_wavevectors": 6, "frequency_cm-1": 41, "speed_km_per_s": 3.9, "lifetime_ps": 48, "percent_of_heat": 3.1}, {"branch": 2, "at": "q = (0, 1/11, 1/3)", "equivalent_wavevectors": 6, "frequency_cm-1": 44, "speed_km_per_s": 4.0, "lifetime_ps": 43, "percent_of_heat": 2.9}, {"branch": 3, "at": "q = (1/11, 0, 1/3)", "equivalent_wavevectors": 6, "frequency_cm-1": 73, "speed_km_per_s": 6.5, "lifetime_ps": 13, "percent_of_heat": 2.4}], "heat_capacity_weighted_anharmonic_linewidth_percent_of_frequency": 1.5, "cubic_forces_at_classical_thermal_displacements_percent_of_harmonic": 14, "four_phonon_percent_of_heat_carrying_phonons_scattering": 3, "tunnelling_percent_of_conductivity": 4}, "structure": {"cell": {"a": 5.201, "c": 14.052}, "sites": [["Mg", "3a", 0, 0, 0], ["Mg", "3a", 0, 0, 0.499], ["Sc", "3a", 0, 0, 0.7123], ["Ta", "3a", 0, 0, 0.2074], ["O", "9b", 0.0327, 0.3444, 0.2715], ["O", "9b", 0.0408, 0.6709, 0.7756]], "relaxed_in": "r²SCAN", "starting_structure": "a calculated one from the Alexandria database"}, "ground_state": {"method": "r²SCAN", "program": "dft", "energy_above_hull_meV_per_atom": 15, "magnetic_order": "none"}, "notes_on_the_results": {"notes": ["The conductivity would be 3% higher without four-phonon scattering, and unchanged in the relaxation-time approximation.", "Our own correction for the longest sound waves, which phono3py's mesh samples poorly, gives 16% of the conductivity.", "The grains' walls are taken to scatter every phonon. The conductivity in grains includes 0.36 W/(m K) of tunnelling, which was calculated again with the walls' scattering added to the modes' widths. The values by axis within one grain include tunnelling.", "Tunnelling isn't calculated again for the mean values without four-phonon scattering and with one isotope of each element, but is held at 0.35 W/(m K).", "By the fitted force constants, the lowest optical mode at Γ is 197 cm⁻¹, moving the atoms mostly along c, with 47% of its kinetic energy on Mg (43% on Mg2), 29% on Ta and 16% on Sc; and the lowest mode of the waves that double the cell, at q = (0, 1/2, 1), is 107 cm⁻¹, with 76% of its kinetic energy on Ta and 12% on O. A mode can be low because its atoms are heavy, so these shares needn't show which atom is held most loosely.", "A separate calculation of its harmonic spectrum, by frozen waves, found no imaginary mode at its own wavevectors."]}, "run_times": {"this_property": ["Drawing of randomly displaced supercells: 2 s on 4 vCPUs (AMD EPYC).", "r²SCAN single point, 144 runs: from 7 s (30 atoms, 12 k-points) to 24 s (50 atoms, 9 k-points) on 4 vCPUs (AMD EPYC), summing to 38 min.", "r²SCAN single point, 2 runs (50 atoms, 12 k-points): 8 to 9 s each on 16 vCPUs (AMD EPYC).", "r²SCAN DFPT permittivity and Born charges with their ground state (10 atoms, 98 k-points, further k-points of its own for the field's response): 8 s on 16 vCPUs (AMD EPYC).", "phono3py and FourPhonon, phonon Boltzmann transport with three-phonon scattering and randomly sampled four-phonon processes, after a fit of force constants to given forces (10 atoms, 1,089 three-phonon q-points): 4.1 min on 16 vCPUs (AMD EPYC).", "Together these used 3.7 vCPU-hours."]}}